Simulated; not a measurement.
{"formula": "RbGeIBr2", "space_group": "P2_1/m", "property": "effective masses", "method": {"name": "r²SCAN+rVV10 without spin–orbit coupling or phonons, as the bare bands' conductivity masses, averaged over each edge's carriers at 300 K", "program": "The DFT code and BoltzTraP2 26.3.1", "known_error": "We have no test on bands as narrow as its holes', whose masses depend strongly on the functional, and whose real carriers often hop as small polarons, while in our tests the electrons' masses of 12 semiconductors were 8% off HSE06's."}, "notes": ["A carrier's mass is the harmonic mean over directions.", "The distance to the next band is the least at one k-point, among the states within 0.1 eV of the edge.", "Spin–orbit coupling on its heavy atoms can change the masses markedly.", "Coordinates of k are in the reciprocal axes of the conventional cell.", "The remaining notes are on the crystal's structure and ground state.", "The gap of a halide in r²SCAN+rVV10 is typically 25 to 35% too narrow, by our tests.", "With spin–orbit coupling a gap in r²SCAN+rVV10 is usually too narrow, so it needn't be nearer the real one than the gap without."], "structure": {"cell": {"a": 6.312, "b": 7.364, "c": 7.956, "beta": 104.78}, "sites": [["Rb", "2e", 0.1943, 0.25, 0.3036], ["Ge", "2e", 0.417, 0.25, 0.8885], ["I", "2e", 0.8354, 0.25, 0.8572], ["Br", "4f", 0.3005, -0.0045, 0.6802]], "relaxed_in": "r²SCAN+rVV10", "starting_structure": "a calculated one, made by putting other elements into a structure from the Materials Project or the Crystallography Open Database and relaxing it with the learned potential PET-OMat"}, "values": {"electron_mass_mₑ": 0.46, "electron_masses_by_direction_mₑ": {"at 3° from a": 0.18, "along b": 1.3, "at 3° from the normal to the ab plane": 4.3}, "electron_density_of_states_mass_mₑ": 0.93, "effective_density_of_conduction_states_at_300_K_per_cm3": 2.2e+19, "conduction_bottom_at": "zone-boundary point k = (0.5, 0, 0)", "distance_to_the_next_conduction_band_eV": 0.19, "hole_mass_mₑ": 4.4, "hole_masses_by_direction_mₑ": {"at 13° from a": 3.0, "along b": 4.2, "at 13° from the normal to the ab plane": 9.4}, "hole_density_of_states_mass_mₑ": 7.0, "effective_density_of_valence_states_at_300_K_per_cm3": 4.7e+20, "valence_top_at": "near k = (0.49, 0.22, −0.45)", "distance_to_the_next_valence_band_eV": 0.0}, "ground_state": {"method": "r²SCAN+rVV10", "program": "dft", "energy_above_hull_meV_per_atom": 8, "magnetic_order": "none"}, "run_times": {"this_property": ["r²SCAN+rVV10 single point with band energies, 6 runs (10 atoms, 24 k-points): from 9 s (bands at 50 k-points) to 25 s (bands at 320 k-points) on 16 vCPUs (Intel Xeon), summing to 1.8 min.", "r²SCAN+rVV10 single point with band energies (10 atoms, 24 k-points, bands at 1 k-point): 13 s on 4 vCPUs (Intel Xeon).", "BoltzTraP2, band interpolation and Boltzmann transport (10 atoms, 6 bands, 807 irreducible k-points): 34 s on 4 vCPUs (AMD EPYC).", "Together these used 32 vCPU-minutes."]}}